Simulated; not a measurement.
{"formula": "Ag2CdGeTe4", "space_group": "I-4", "property": "piezoelectric response", "method": {"name": "r²SCAN+rVV10, from the Berry phases and stresses of strained cells, the Born charges and the vibrations at Γ, at 0 K, with the response to a field in r²SCAN", "program": "dft", "known_error": "In our tests of r²SCAN on three crystals like wurtzite, d₃₃ was 2 to 20% from the measured one, and a soft crystal's coefficients, or those whose electrons' and atoms' parts largely cancel, can be much further off."}, "notes": ["The coefficients are the independent ones of one domain, in Voigt's notation, with x along a and y in the plane of a and b. e is for a held strain, and d for a free crystal. Both change sign in the inverted crystal.", "The remaining notes are on the crystal's structure and ground state.", "The ground state's two gaps alone don't show whether spin–orbit coupling has inverted the bands.", "r²SCAN+rVV10 puts Cu's and Ag's filled d levels too high, so such a compound's gap is typically 0.6 to 1.1 eV too narrow, and can close.", "With spin–orbit coupling a gap in r²SCAN+rVV10 is usually too narrow, unless the bands are inverted, so it needn't be nearer the real one than the gap without."], "caution": "Some of these results are doubtful; see the notes after them.", "values": {"largest_longitudinal_e_C_per_m2": 0.11, "largest_longitudinal_d_pC_per_N": 2.9, "largest_shear_d_pC_per_N": 7.8, "size_of_hydrostatic_d_pC_per_N": 0.0, "largest_longitudinal_g_mV_m_per_N": 23.2, "largest_thickness_coupling_k2_percent": 0.1, "largest_shear_thickness_coupling_k2_percent": 0.9, "largest_clamped_film_e31f_C_per_m2": 0.16, "largest_harvesting_figure_GPa": 0.2, "e_C_per_m2": {"e14": -0.14, "e15": -0.02, "e31": -0.02, "e36": 0.02}, "d_pC_per_N": {"d14": -7.7, "d15": -1.2, "d31": -1.0, "d36": 1.1}, "elastic_constants_GPa": {"C11": 57.8, "C12": 39.5, "C13": 41.2, "C33": 55.8, "C44": 18.8, "C66": 19.0, "C16": -0.2}}, "structure": {"cell": {"a": 6.387, "c": 12.422}, "sites": [["Ag", "2a", 0, 0, 0], ["Ag", "2c", 0, 0.5, 0.25], ["Cd", "2b", 0, 0, 0.5], ["Ge", "2d", 0, 0.5, 0.75], ["Te", "8g", 0.2334, 0.2579, 0.8699]], "relaxed_in": "r²SCAN+rVV10", "starting_structure": "a calculated one, made by putting other elements into a structure from the Materials Project or the Crystallography Open Database and relaxing it with the learned potential PET-OMat"}, "ground_state": {"method": "r²SCAN+rVV10", "program": "dft", "energy_above_hull_meV_per_atom": 6, "magnetic_order": "none"}, "notes_on_the_results": {"notes": ["The longitudinal e is largest in size along (x, y, z) = (0.64, 0.51, 0.58), at −0.11 C/m². Of that, +0.64 comes from the electrons with the atoms held, and −0.75 from the atoms' shifts.", "A plate's most nearly longitudinal thickness vibration has a coupling k² of up to 0.1%, with the plate's normal along (x, y, z) = (0.66, 0.50, 0.56). Along it, the static permittivity with the cell held is 13.9, and the stiffness against stretching is 71 GPa. A shear thickness vibration's k² is up to 0.9%, with the normal along (x, y, z) = (0.76, 0.65, 0.00). Its motion is along (x, y, z) = (0.00, 0.00, 1.00), with an e of 0.15 C/m² in size and a stiffness at zero field of 18.8 GPa. The static permittivity along that normal is 13.8.", "In a film that its substrate holds in the plane, the transverse coefficient e₃₁,f, which is the charge on its faces for a stretch in the plane, is up to 0.16 C/m² in size, with the film's normal along (x, y, z) = (0.61, 0.42, 0.67). With that normal, e₃₁,f is +0.16 C/m² for a stretch along (x, y, z) = (−0.40, −0.57, 0.72), against +0.04 for one across that. Of the +0.16, −0.50 comes from the electrons with the atoms held, and +0.66 from the atoms' shifts. The harvesting figure e₃₁,f²/ε is up to 0.20 GPa, with the normal along (x, y, z) = (0.61, 0.42, 0.67), where the film's relative permittivity is 14.0.", "In size, the largest longitudinal d is 2.9 pC/N, along (x, y, z) = (0.66, 0.49, 0.58). The largest voltage coefficient g of a plate with electrodes on its faces, which is d over the free crystal's permittivity, both along its normal, is 23.2 mV m/N, along (x, y, z) = (0.66, 0.49, 0.58). The largest shear coefficient of any cut is 7.8 pC/N in size, with the field along (x, y, z) = (0.08, 1.00, 0.00), and the shear in the plane normal to the field. The crystal isn't polar, so an equal pressure on all sides gives no polarisation.", "The electrons' and the atoms' parts largely cancel, so e and the figures that follow from it are rough.", "Spin–orbit coupling more than halves the gap in r²SCAN+rVV10, so these values, which leave it out, may be far off."]}, "run_times": {"this_property": ["r²SCAN+rVV10 finite-difference Γ-point phonons with their ground state (8 atoms, 144 k-points): 2.2 min on 16 vCPUs (AMD EPYC).", "r²SCAN DFPT permittivity and Born charges with their ground state (8 atoms, 144 k-points, further k-points of its own for the field's response): 75 s on 16 vCPUs (AMD EPYC).", "r²SCAN+rVV10 single point with Berry-phase polarisation (8 atoms, 7×7×7 k-mesh): 1.8 min on 4 vCPUs (AMD EPYC).", "r²SCAN+rVV10 single point with Berry-phase polarisation, 4 runs (8 atoms, 7×7×7 k-mesh): 70 s to 2.1 min each on 16 vCPUs (AMD EPYC), summing to 6.5 min.", "Together these used 2.8 vCPU-hours."]}}